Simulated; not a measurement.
{"series": "Core levels after adsorption of ZrCp(NMe2)3 on α-cristobalite SiO₂(101)", "what_changes": "how the surface is ended", "about": "These values are gathered from the members' own records, and the series may have further members that aren't given here. A pair of members is compared in the methods that have both. The methods disagree on it if two put it in opposite orders, each by more than any stated margin, and it's otherwise too close to tell if one is within that margin. Signs are counted likewise. A percentage is null where the mean size is within the margin. Agreement between methods doesn't show that they're right.", "quantities": [{"quantity": "Zr 3d5/2 binding energy from the clean face's vacuum level, in eV", "methods_and_checks": ["Plane-wave PAW DFT in VASP 6.6.1, as the difference of total energies with and without a core hole, corrected on a surface for the hole's periodic images. Each functional takes the same structure, which r²SCAN+rVV10 in our DFT code relaxed, mostly from a learned potential's proposal. Each element's binding energies are tied to one measured line, so the functionals' agreement on their size shows little, and it's their changes between members that test them. The runs have a frozen core, and on our test molecules r²SCAN's 2p shifts of Al, Si, P and S were on average 6 to 7% larger than all-electron PySCF's, by up to 0.6 eV, and some metals' were off by as large a share or more. A small shift whose initial- and final-state parts nearly cancel can be off by a larger one. A member with unlike atoms of an element gives the sort that its note names. Unless the quantity names an element, that atom can be of another element from one member to the next, as the one that binds comes first. Outside metals each face has its own zero, its vacuum level, so a change of binding energy between faces includes that of their potentials, and spectra wouldn't show it as it stands. Members can differ in their site and coverage, and their own records have the known errors."], "members": [{"member": "α-cristobalite SiO₂(101) with 4.9 single silanols per nm²", "note": "3d5/2 of Zr in ZrCp(NMe2)3 (which has no bond to the surface), bonded to 3 N and 5 C; its sort is unchecked against measurements", "r²SCAN": 186.2, "HSE06": 186.12, "PBEsol": 185.9}, {"member": "α-cristobalite SiO₂(101) with 2.4 OSiMe₃ and 2.4 OH per nm²", "note": "3d5/2 of Zr in ZrCp(NMe2)3 (which has no bond to the surface), bonded to 3 N and 5 C; its sort is unchecked against measurements", "r²SCAN": 184.74, "HSE06": 184.67, "PBEsol": 184.43}], "agreement": {"margin": 0.1, "all methods": {"on_each_member's_sign": {"agree": 2, "disagree": 0}, "on_each_pair's_order": {"agree": 1, "disagree": 0}}, "HSE06 against r²SCAN": {"on_each_member's_sign": {"agree": 2, "disagree": 0}, "on_each_pair's_order": {"agree": 1, "disagree": 0}, "mean_difference": -0.075, "mean_absolute_difference_as_percent_of_the_mean_size": 0.0, "mean_absolute_difference_in_changes_between_members_as_percent_of_their_mean_size": 0.7}, "PBEsol against r²SCAN": {"on_each_member's_sign": {"agree": 2, "disagree": 0}, "on_each_pair's_order": {"agree": 1, "disagree": 0}, "mean_difference": -0.305, "mean_absolute_difference_as_percent_of_the_mean_size": 0.2, "mean_absolute_difference_in_changes_between_members_as_percent_of_their_mean_size": 0.7}}}, {"quantity": "shift from free ZrCp(NMe2)3's Zr bonded to 3 N and 5 C, in eV", "methods_and_checks": ["Plane-wave PAW DFT in VASP 6.6.1, as the difference of total energies with and without a core hole, corrected on a surface for the hole's periodic images. Each functional takes the same structure, which r²SCAN+rVV10 in our DFT code relaxed, mostly from a learned potential's proposal. Each element's binding energies are tied to one measured line, so the functionals' agreement on their size shows little, and it's their changes between members that test them. The runs have a frozen core, and on our test molecules r²SCAN's 2p shifts of Al, Si, P and S were on average 6 to 7% larger than all-electron PySCF's, by up to 0.6 eV, and some metals' were off by as large a share or more. A small shift whose initial- and final-state parts nearly cancel can be off by a larger one. A member with unlike atoms of an element gives the sort that its note names. Unless the quantity names an element, that atom can be of another element from one member to the next, as the one that binds comes first. Outside metals each face has its own zero, its vacuum level, so a change of binding energy between faces includes that of their potentials, and spectra wouldn't show it as it stands. Members can differ in their site and coverage, and their own records have the known errors."], "members": [{"member": "α-cristobalite SiO₂(101) with 4.9 single silanols per nm²", "note": "3d5/2 of Zr in ZrCp(NMe2)3 (which has no bond to the surface), bonded to 3 N and 5 C; counted from free ZrCp(NMe2)3's Zr bonded to 3 N and 5 C; its sort is unchecked against measurements", "r²SCAN": 0.74, "HSE06": 0.72, "PBEsol": 0.71}, {"member": "α-cristobalite SiO₂(101) with 2.4 OSiMe₃ and 2.4 OH per nm²", "note": "3d5/2 of Zr in ZrCp(NMe2)3 (which has no bond to the surface), bonded to 3 N and 5 C; counted from free ZrCp(NMe2)3's Zr bonded to 3 N and 5 C; its sort is unchecked against measurements", "r²SCAN": -0.72, "HSE06": -0.73, "PBEsol": -0.76}], "agreement": {"margin": 0.1, "all methods": {"on_each_member's_sign": {"agree": 2, "disagree": 0}, "on_each_pair's_order": {"agree": 1, "disagree": 0}}, "HSE06 against r²SCAN": {"on_each_member's_sign": {"agree": 2, "disagree": 0}, "on_each_pair's_order": {"agree": 1, "disagree": 0}, "mean_difference": -0.015, "mean_absolute_difference_as_percent_of_the_mean_size": 2.1, "mean_absolute_difference_in_changes_between_members_as_percent_of_their_mean_size": 0.7}, "PBEsol against r²SCAN": {"on_each_member's_sign": {"agree": 2, "disagree": 0}, "on_each_pair's_order": {"agree": 1, "disagree": 0}, "mean_difference": -0.035, "mean_absolute_difference_as_percent_of_the_mean_size": 4.8, "mean_absolute_difference_in_changes_between_members_as_percent_of_their_mean_size": 0.7}}}, {"quantity": "N 1s binding energy from the clean face's vacuum level, in eV", "methods_and_checks": ["Plane-wave PAW DFT in VASP 6.6.1, as the difference of total energies with and without a core hole, corrected on a surface for the hole's periodic images. Each functional takes the same structure, which r²SCAN+rVV10 in our DFT code relaxed, mostly from a learned potential's proposal. Each element's binding energies are tied to one measured line, so the functionals' agreement on their size shows little, and it's their changes between members that test them. The runs have a frozen core, and on our test molecules r²SCAN's 2p shifts of Al, Si, P and S were on average 6 to 7% larger than all-electron PySCF's, by up to 0.6 eV, and some metals' were off by as large a share or more. A small shift whose initial- and final-state parts nearly cancel can be off by a larger one. A member with unlike atoms of an element gives the sort that its note names. Unless the quantity names an element, that atom can be of another element from one member to the next, as the one that binds comes first. Outside metals each face has its own zero, its vacuum level, so a change of binding energy between faces includes that of their potentials, and spectra wouldn't show it as it stands. Members can differ in their site and coverage, and their own records have the known errors."], "members": [{"member": "α-cristobalite SiO₂(101) with 4.9 single silanols per nm²", "note": "1s of N in ZrCp(NMe2)3 (which has no bond to the surface), bonded to 2 C and Zr; its sort is unchecked against measurements", "r²SCAN": 403.39, "HSE06": 403.38, "PBEsol": 403.57}, {"member": "α-cristobalite SiO₂(101) with 2.4 OSiMe₃ and 2.4 OH per nm²", "note": "1s of N in ZrCp(NMe2)3 (which has no bond to the surface), bonded to 2 C and Zr; its sort is unchecked against measurements", "r²SCAN": 402.05, "HSE06": 402.07, "PBEsol": 402.21}], "agreement": {"margin": 0.1, "all methods": {"on_each_member's_sign": {"agree": 2, "disagree": 0}, "on_each_pair's_order": {"agree": 1, "disagree": 0}}, "HSE06 against r²SCAN": {"on_each_member's_sign": {"agree": 2, "disagree": 0}, "on_each_pair's_order": {"agree": 1, "disagree": 0}, "mean_difference": 0.005, "mean_absolute_difference_as_percent_of_the_mean_size": 0.0, "mean_absolute_difference_in_changes_between_members_as_percent_of_their_mean_size": 2.2}, "PBEsol against r²SCAN": {"on_each_member's_sign": {"agree": 2, "disagree": 0}, "on_each_pair's_order": {"agree": 1, "disagree": 0}, "mean_difference": 0.17, "mean_absolute_difference_as_percent_of_the_mean_size": 0.0, "mean_absolute_difference_in_changes_between_members_as_percent_of_their_mean_size": 1.5}}}, {"quantity": "shift from free ZrCp(NMe2)3's N bonded to 2 C and Zr, in eV", "methods_and_checks": ["Plane-wave PAW DFT in VASP 6.6.1, as the difference of total energies with and without a core hole, corrected on a surface for the hole's periodic images. Each functional takes the same structure, which r²SCAN+rVV10 in our DFT code relaxed, mostly from a learned potential's proposal. Each element's binding energies are tied to one measured line, so the functionals' agreement on their size shows little, and it's their changes between members that test them. The runs have a frozen core, and on our test molecules r²SCAN's 2p shifts of Al, Si, P and S were on average 6 to 7% larger than all-electron PySCF's, by up to 0.6 eV, and some metals' were off by as large a share or more. A small shift whose initial- and final-state parts nearly cancel can be off by a larger one. A member with unlike atoms of an element gives the sort that its note names. Unless the quantity names an element, that atom can be of another element from one member to the next, as the one that binds comes first. Outside metals each face has its own zero, its vacuum level, so a change of binding energy between faces includes that of their potentials, and spectra wouldn't show it as it stands. Members can differ in their site and coverage, and their own records have the known errors."], "members": [{"member": "α-cristobalite SiO₂(101) with 4.9 single silanols per nm²", "note": "1s of N in ZrCp(NMe2)3 (which has no bond to the surface), bonded to 2 C and Zr; counted from free ZrCp(NMe2)3's N bonded to 2 C and Zr (the mean of 3 such atoms, at 402.79 eV in r²SCAN, which lie from 402.59 to 402.92); its sort is unchecked against measurements", "r²SCAN": 0.6, "HSE06": 0.57, "PBEsol": 0.58}, {"member": "α-cristobalite SiO₂(101) with 2.4 OSiMe₃ and 2.4 OH per nm²", "note": "1s of N in ZrCp(NMe2)3 (which has no bond to the surface), bonded to 2 C and Zr; counted from free ZrCp(NMe2)3's N bonded to 2 C and Zr (the mean of 3 such atoms, at 402.79 eV in r²SCAN, which lie from 402.59 to 402.92); its sort is unchecked against measurements", "r²SCAN": -0.74, "HSE06": -0.74, "PBEsol": -0.78}], "agreement": {"margin": 0.1, "all methods": {"on_each_member's_sign": {"agree": 2, "disagree": 0}, "on_each_pair's_order": {"agree": 1, "disagree": 0}}, "HSE06 against r²SCAN": {"on_each_member's_sign": {"agree": 2, "disagree": 0}, "on_each_pair's_order": {"agree": 1, "disagree": 0}, "mean_difference": -0.015, "mean_absolute_difference_as_percent_of_the_mean_size": 2.2, "mean_absolute_difference_in_changes_between_members_as_percent_of_their_mean_size": 2.2}, "PBEsol against r²SCAN": {"on_each_member's_sign": {"agree": 2, "disagree": 0}, "on_each_pair's_order": {"agree": 1, "disagree": 0}, "mean_difference": -0.03, "mean_absolute_difference_as_percent_of_the_mean_size": 4.5, "mean_absolute_difference_in_changes_between_members_as_percent_of_their_mean_size": 1.5}}}, {"quantity": "C 1s binding energy from the clean face's vacuum level, in eV", "methods_and_checks": ["Plane-wave PAW DFT in VASP 6.6.1, as the difference of total energies with and without a core hole, corrected on a surface for the hole's periodic images. Each functional takes the same structure, which r²SCAN+rVV10 in our DFT code relaxed, mostly from a learned potential's proposal. Each element's binding energies are tied to one measured line, so the functionals' agreement on their size shows little, and it's their changes between members that test them. The runs have a frozen core, and on our test molecules r²SCAN's 2p shifts of Al, Si, P and S were on average 6 to 7% larger than all-electron PySCF's, by up to 0.6 eV, and some metals' were off by as large a share or more. A small shift whose initial- and final-state parts nearly cancel can be off by a larger one. A member with unlike atoms of an element gives the sort that its note names. Unless the quantity names an element, that atom can be of another element from one member to the next, as the one that binds comes first. Outside metals each face has its own zero, its vacuum level, so a change of binding energy between faces includes that of their potentials, and spectra wouldn't show it as it stands. Members can differ in their site and coverage, and their own records have the known errors."], "members": [{"member": "α-cristobalite SiO₂(101) with 4.9 single silanols per nm²", "note": "1s of C in ZrCp(NMe2)3 (which has no bond to the surface), bonded to H, 2 C and Zr; its sort is unchecked against measurements", "r²SCAN": 290.32, "HSE06": 290.42, "PBEsol": 290.34}, {"member": "α-cristobalite SiO₂(101) with 2.4 OSiMe₃ and 2.4 OH per nm²", "note": "1s of C in ZrCp(NMe2)3 (which has no bond to the surface), bonded to 3 H and N; its sort is unchecked against measurements", "r²SCAN": 289.97, "HSE06": 289.99, "PBEsol": 289.93}], "agreement": {"margin": 0.1, "all methods": {"on_each_member's_sign": {"agree": 2, "disagree": 0}, "on_each_pair's_order": {"agree": 1, "disagree": 0}}, "HSE06 against r²SCAN": {"on_each_member's_sign": {"agree": 2, "disagree": 0}, "on_each_pair's_order": {"agree": 1, "disagree": 0}, "mean_difference": 0.06, "mean_absolute_difference_as_percent_of_the_mean_size": 0.0, "mean_absolute_difference_in_changes_between_members_as_percent_of_their_mean_size": 22.9}, "PBEsol against r²SCAN": {"on_each_member's_sign": {"agree": 2, "disagree": 0}, "on_each_pair's_order": {"agree": 1, "disagree": 0}, "mean_difference": -0.01, "mean_absolute_difference_as_percent_of_the_mean_size": 0.0, "mean_absolute_difference_in_changes_between_members_as_percent_of_their_mean_size": 17.1}}}, {"quantity": "shift from free ZrCp(NMe2)3's C bonded to H, 2 C and Zr, in eV", "methods_and_checks": ["Plane-wave PAW DFT in VASP 6.6.1, as the difference of total energies with and without a core hole, corrected on a surface for the hole's periodic images. Each functional takes the same structure, which r²SCAN+rVV10 in our DFT code relaxed, mostly from a learned potential's proposal. Each element's binding energies are tied to one measured line, so the functionals' agreement on their size shows little, and it's their changes between members that test them. The runs have a frozen core, and on our test molecules r²SCAN's 2p shifts of Al, Si, P and S were on average 6 to 7% larger than all-electron PySCF's, by up to 0.6 eV, and some metals' were off by as large a share or more. A small shift whose initial- and final-state parts nearly cancel can be off by a larger one. A member with unlike atoms of an element gives the sort that its note names. Unless the quantity names an element, that atom can be of another element from one member to the next, as the one that binds comes first. Outside metals each face has its own zero, its vacuum level, so a change of binding energy between faces includes that of their potentials, and spectra wouldn't show it as it stands. Members can differ in their site and coverage, and their own records have the known errors."], "members": [{"member": "α-cristobalite SiO₂(101) with 4.9 single silanols per nm²", "note": "1s of C in ZrCp(NMe2)3 (which has no bond to the surface), bonded to H, 2 C and Zr; counted from free ZrCp(NMe2)3's C bonded to H, 2 C and Zr; its sort is unchecked against measurements", "r²SCAN": 0.49, "HSE06": 0.47, "PBEsol": 0.45}, {"member": "α-cristobalite SiO₂(101) with 2.4 OSiMe₃ and 2.4 OH per nm²", "note": "1s of C in ZrCp(NMe2)3 (which has no bond to the surface), bonded to H, 2 C and Zr; counted from free ZrCp(NMe2)3's C bonded to H, 2 C and Zr; its sort is unchecked against measurements", "r²SCAN": -0.72, "HSE06": -0.72, "PBEsol": -0.75}], "agreement": {"margin": 0.1, "all methods": {"on_each_member's_sign": {"agree": 2, "disagree": 0}, "on_each_pair's_order": {"agree": 1, "disagree": 0}}, "HSE06 against r²SCAN": {"on_each_member's_sign": {"agree": 2, "disagree": 0}, "on_each_pair's_order": {"agree": 1, "disagree": 0}, "mean_difference": -0.01, "mean_absolute_difference_as_percent_of_the_mean_size": 1.7, "mean_absolute_difference_in_changes_between_members_as_percent_of_their_mean_size": 1.7}, "PBEsol against r²SCAN": {"on_each_member's_sign": {"agree": 2, "disagree": 0}, "on_each_pair's_order": {"agree": 1, "disagree": 0}, "mean_difference": -0.035, "mean_absolute_difference_as_percent_of_the_mean_size": 5.8, "mean_absolute_difference_in_changes_between_members_as_percent_of_their_mean_size": 0.8}}}, {"quantity": "shift from free ZrCp(NMe2)3's C bonded to 3 H and N, in eV", "methods_and_checks": ["Plane-wave PAW DFT in VASP 6.6.1, as the difference of total energies with and without a core hole, corrected on a surface for the hole's periodic images. Each functional takes the same structure, which r²SCAN+rVV10 in our DFT code relaxed, mostly from a learned potential's proposal. Each element's binding energies are tied to one measured line, so the functionals' agreement on their size shows little, and it's their changes between members that test them. The runs have a frozen core, and on our test molecules r²SCAN's 2p shifts of Al, Si, P and S were on average 6 to 7% larger than all-electron PySCF's, by up to 0.6 eV, and some metals' were off by as large a share or more. A small shift whose initial- and final-state parts nearly cancel can be off by a larger one. A member with unlike atoms of an element gives the sort that its note names. Unless the quantity names an element, that atom can be of another element from one member to the next, as the one that binds comes first. Outside metals each face has its own zero, its vacuum level, so a change of binding energy between faces includes that of their potentials, and spectra wouldn't show it as it stands. Members can differ in their site and coverage, and their own records have the known errors."], "members": [{"member": "α-cristobalite SiO₂(101) with 4.9 single silanols per nm²", "note": "1s of C in ZrCp(NMe2)3 (which has no bond to the surface), bonded to 3 H and N; counted from free ZrCp(NMe2)3's C bonded to 3 H and N; its sort is unchecked against measurements", "r²SCAN": 0.29, "HSE06": 0.29, "PBEsol": 0.25}, {"member": "α-cristobalite SiO₂(101) with 2.4 OSiMe₃ and 2.4 OH per nm²", "note": "1s of C in ZrCp(NMe2)3 (which has no bond to the surface), bonded to 3 H and N; counted from free ZrCp(NMe2)3's C bonded to 3 H and N; its sort is unchecked against measurements", "r²SCAN": -0.84, "HSE06": -0.82, "PBEsol": -0.87}], "agreement": {"margin": 0.1, "all methods": {"on_each_member's_sign": {"agree": 2, "disagree": 0}, "on_each_pair's_order": {"agree": 1, "disagree": 0}}, "HSE06 against r²SCAN": {"on_each_member's_sign": {"agree": 2, "disagree": 0}, "on_each_pair's_order": {"agree": 1, "disagree": 0}, "mean_difference": 0.01, "mean_absolute_difference_as_percent_of_the_mean_size": 1.8, "mean_absolute_difference_in_changes_between_members_as_percent_of_their_mean_size": 1.8}, "PBEsol against r²SCAN": {"on_each_member's_sign": {"agree": 2, "disagree": 0}, "on_each_pair's_order": {"agree": 1, "disagree": 0}, "mean_difference": -0.035, "mean_absolute_difference_as_percent_of_the_mean_size": 6.2, "mean_absolute_difference_in_changes_between_members_as_percent_of_their_mean_size": 0.9}}}]}